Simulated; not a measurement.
{"formula": "Y8SnSb5", "space_group": "I-4", "property": "relaxed structure and formation energy", "method": {"name": "r²SCAN+rVV10", "program": "dft", "known_error": "On compounds with a large volume per atom in our tests, it missed measured formation enthalpies by 0.06 eV per atom and volumes by 1.7% on average. Its competing phases and elements may have used any of our builds. Put on one zero, their energies agreed within 0.13 meV per atom in nine of ten, but about one magnetic run in fifty ended in another state."}, "notes": ["A learned potential took the relaxation's first steps, and DFT finished it. No distortion of lower symmetry was looked for, except any that an order of spins or orbitals brings, so the crystal may be unstable against one.", "The values with spin–orbit coupling rest on a further run, with no atom moved and the spins started along c. All the others leave it out.", "The hull is built from a list of measured and predicted phases of these elements, in the same method. Most of those were relaxed by a learned potential and then loosely by DFT, which in a few left the potential's cell as it was.", "In our tests the cohesive energies of 22 transition metals missed by 0.4 eV per atom on average, and a compound carries its elements' errors in proportion.", "The states at the Fermi level are averaged over about 0.1 eV.", "A label such as Y1 counts that element's sites, in the structure's order.", "The formation energy is relative to hcp Y (ferromagnetic in r²SCAN+rVV10, unlike the real metal; the moments lower that metal by about 40 meV per Y atom), grey Sn and rhombohedral Sb.", "Our list of phases has no other structure of this formula, so none was compared."], "caution": "Some of these results are doubtful; see the notes after them.", "values": {"formation_energy_eV_per_atom": -1.159, "energy_above_hull_meV_per_atom": 40, "cohesive_energy_eV_per_atom": 4.89, "band_gap_eV": 0.0, "states_at_fermi_level_per_eV_per_atom": 0.57, "unenhanced_sommerfeld_coefficient_mJ_per_K2_per_mol_of_atoms": 1.33, "density_g_per_cm3": 6.13, "volume_Å3_per_atom": 27.83, "magnetic_order": "ferromagnetic", "kind_of_order_is_decided_in_this_method": true, "net_moment_μB_per_formula_unit": 4.81, "formation_energy_with_spin_orbit_eV_per_atom": -1.16, "band_gap_with_spin_orbit_eV": 0.0, "states_at_fermi_level_with_spin_orbit_per_eV_per_atom": 0.55, "dimensions_of_bonding": 3, "is_polar": false, "nearest_neighbours_Å": {"Y–Sn": 3.06, "Y–Sb": 3.08}, "neighbours": {"Y1": "5 Sb (3 at 3.08, 1 at 3.30 and 1 at 3.31 Å), 1 Sn at 3.29 Å and 3 Y (1 at 3.52, 1 at 3.53 and 1 at 3.54 Å)", "Y2": "1 Sn at 3.06 Å, 5 Sb (2 at 3.08, 2 at 3.30 and 1 at 3.31 Å) and 3 Y (1 at 3.53, 1 at 3.54 and 1 at 3.56 Å)", "Sn": "8 Y (4 at 3.06 and 4 at 3.29 Å)", "Sb1": "8 Y (4 at 3.08 and 4 at 3.31 Å)", "Sb2": "8 Y (4 at 3.08, 3 at 3.30 and 1 at 3.31 Å)"}, "lowest_mixture_of_other_formulas": [{"formula": "YSb", "space_group": "Fm-3m", "share_of_atoms": 0.429, "formation_energy_eV_per_atom": -1.405, "structure_is_from": "the Materials Project"}, {"formula": "Y10Sn3Sb3", "space_group": "P-62m", "share_of_atoms": 0.381, "formation_energy_eV_per_atom": -1.008, "structure_is_from": "Alexandria"}, {"formula": "Y5Sb3", "space_group": "P6_3/mcm", "share_of_atoms": 0.191, "formation_energy_eV_per_atom": -1.117, "structure_is_from": "the Materials Project"}], "energy_above_that_mixture_meV_per_atom": 40}, "structure": {"cell": {"a": 9.197, "c": 9.213}, "sites": [["Y", "8g", 0.0715, 0.1774, 0.3018], ["Y", "8g", 0.0723, 0.3206, 0.9466], ["Sn", "2a", 0, 0, 0], ["Sb", "2c", 0, 0.5, 0.25], ["Sb", "8g", 0.1241, 0.2502, 0.624]], "relaxed_in": "r²SCAN+rVV10", "before_relaxation": {"source": "a calculated one from the Alexandria database", "space_group": "I-4", "cell": {"a": 9.232, "c": 9.221}, "sites": [["Y", "8g", 0.0712, 0.1771, 0.3025], ["Y", "8g", 0.072, 0.3222, 0.9464], ["Sn", "2a", 0, 0, 0], ["Sb", "2c", 0, 0.5, 0.25], ["Sb", "8g", 0.1249, 0.2501, 0.6244]]}}, "notes_on_the_results": {"notes": ["DFT often gives a metal weak moments that the real one lacks, so this one's may not be real."]}, "run_times": {"relaxation_and_ground_state": ["The learned potential PET-MAD, first guess at the structure, which DFT may not use (14 atoms): 14 s on 4 vCPUs (AMD EPYC).", "r²SCAN+rVV10 single point, 2 runs (14 atoms): 12 s (96 k-points, light settings) and 30 s (3×3×3 k-mesh, spin-polarised) on 4 vCPUs (AMD EPYC).", "r²SCAN+rVV10 single point, 8 runs (14 atoms): from 11 s to 67 s (both of those: 96 k-points, spin-polarised, light settings) on 16 vCPUs (AMD EPYC), summing to 4.8 min.", "r²SCAN+rVV10 relaxation, 2 runs (14 atoms, 96 k-points, 4 steps): 15 s and 25 s (spin-polarised) on 16 vCPUs (AMD EPYC).", "r²SCAN+rVV10 single point with band energies, 2 runs (14 atoms, 256 k-points, spin-polarised): 39 s (bands at 18 k-points) and 56 s (bands at 89 k-points) on 16 vCPUs (AMD EPYC).", "r²SCAN+rVV10 single point with density of states (14 atoms, 4×4×4 k-mesh, 8×8×8 k-mesh for the density of states, spin-polarised): 35 s on 16 vCPUs (AMD EPYC).", "r²SCAN+rVV10+SOC single point with density of states (14 atoms, 4×4×4 k-mesh, 8×8×8 k-mesh for the density of states): 1.7 min on 16 vCPUs (AMD EPYC).", "Together these used 2.6 vCPU-hours."]}}